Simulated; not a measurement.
{"formula": "BaRhPF", "space_group": "P4/nmm", "property": "electric field gradients and quadrupole couplings", "method": {"name": "r²SCAN", "program": "dft", "known_error": "In our tests on 74 crystals, none a known magnet or with a U, 83 quadrupole couplings lay typically 10% from the measured ones, but small ones can be far off, and in four salts with nearly degenerate d orbitals Fe's Mössbauer splittings were mostly 1.6 to 3 times too large."}, "notes": ["The gradients are for atoms at rest. Vzz is the tensor's principal value of largest size. A coupling is the size of eQVzz/h, for the isotope's tabulated quadrupole moment Q (Stone, IAEA, INDC(NDS)-0833, 2021).", "The gradients are those of the magnetic state, whose order, uneven filling of the orbitals or slight distortion can give a site a gradient or an asymmetry that the structure's symmetry forbids. Where it makes a site's atoms differ, the largest is given. An NQR line leaves out the hyperfine field of that order, which would split it."], "caution": "Some of these results are doubtful; see the notes after them.", "structure": {"origin_choice": 2, "cell": {"a": 4.093, "c": 9.363}, "sites": [["Ba", "2c", 0.25, 0.25, 0.3268], ["Rh", "2a", 0.75, 0.25, 0], ["P", "2c", 0.25, 0.25, 0.8744], ["F", "2b", 0.75, 0.25, 0.5]], "relaxed_in": "r²SCAN", "starting_structure": "a calculated one from the Alexandria database"}, "values": {"sites": {"Ba": {"Vzz_1e21_V_per_m2": -8.09, "asymmetry": 0.0, "Vzz_axis": "along c", "isotope": "137Ba", "quadrupole_coupling_size_MHz": 46.2, "highest_NQR_line_MHz": 23.1}, "Rh": {"Vzz_1e21_V_per_m2": 0.47, "asymmetry": 0.0}, "P": {"Vzz_1e21_V_per_m2": -2.13, "asymmetry": 0.0}, "F": {"Vzz_1e21_V_per_m2": 1.76, "asymmetry": 0.0}}}, "ground_state": {"method": "r²SCAN", "program": "dft", "energy_above_hull_meV_per_atom": 9, "magnetic_order": "ferromagnetic", "kind_of_order_is_decided_in_this_method": false}, "notes_on_the_results": {"notes": ["At Rh, P and F, a coarser mesh of k-points may change the gradient by up to a quarter, or by 0.04 × 10²¹ V/m² where it is small.", "The remaining notes are on the crystal's structure and ground state.", "The magnetic order is undecided, since the lowest states are too close to rank with confidence. DFT often gives a metal weak moments that the real one lacks, so this one's may not be real."]}, "run_times": {"this_property": ["r²SCAN single point with electric field gradients, 2 runs (8 atoms, spin-polarised): 25 s (1,210 k-points) and 46 s (2,352 k-points) on 16 vCPUs (AMD EPYC)."]}}